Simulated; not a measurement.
{"formula": "CaSc2S4", "space_group": "Pnma", "property": "point defect", "of": {"defect": "Tb on Ca's site"}, "method": {"name": "r²SCAN supercell at one k-point, searched from several starting structures in PBEsol, corrected for its size, and set against HSE06's band edges, with the 4f electrons of Tb held in the core, as many as Tb³⁺ has", "program": "VASP 6.6.1, with our DFT code for the band edges and the permittivity, and pydefect 0.10.1 for the correction", "known_error": "This sort of defect wasn't checked systematically, but donors' levels deeper than 0.1 eV were 0.4 eV from measured ones on average, and anion vacancies' 0.6 eV; any level at which the 4f shell of Tb gains or loses an electron is missing, and so is any charge that needs one; formation energies were 0.5 eV off for Schottky and Frenkel pairs, nearly all in halides, and a like calculation of neutral oxygen vacancies was 0.8 eV off."}, "notes": ["Charges from +1 to −1 were calculated, in a supercell of 84 atoms whose images lie 11.2 Å apart. There, at one mean-value k-point, away from Γ, VASP relaxed ten defect structures with PBEsol, and then, with r²SCAN, the best at each charge that the defect held. A relaxation stops, often at its first step in the second functional, once it is predicted to gain under 4 meV more in the first or 8 meV in the second, and that gain is counted. One that runs out of steps may have up to 50 meV left. The size correction (after Kumagai and Oba) uses a static permittivity of 17.9 to 20.0 by axis.", "Only the nearest neighbours are listed, so longer bonds may be left out.", "The remaining notes are on the crystal's structure and ground state.", "The gap in r²SCAN is typically 20 to 30% too narrow, by our tests."], "caution": "Some of these results are doubtful; see the notes after them.", "values": {"host_band_gap_eV": 2.27, "stable_charges": [1, 0], "transition_levels": [{"charges": "+1/0", "above_valence_band_eV": 2.24, "below_conduction_band_eV": 0.02, "kind": "shallow donor"}], "formation_energy_with_fermi_level_at_valence_band_top_eV": {"+1": -1.85, "0": 0.39}, "formation_energy_with_fermi_level_in_mid_gap_eV": -0.72, "growth_for_these_energies": {"favours_the_defect": "most", "chemical_potentials_from_elements_at_0_K_eV": {"Tb": -3.02, "Ca": -2.91}, "in_equilibrium_with": ["solid CaS from the Materials Project", "solid Sc₃S₄ (structure by analogy)", "solid Tb₃ScS₆ (structure by analogy)"]}}, "structure": {"cell": {"a": 11.541, "b": 3.735, "c": 13.491}, "sites": [["Ca", "4c", 0.2399, 0.25, 0.1668], ["Sc", "4c", 0.0574, 0.25, 0.3879], ["Sc", "4c", 0.0857, 0.25, 0.9033], ["S", "4c", 0.0916, 0.25, 0.5748], ["S", "4c", 0.298, 0.25, 0.831], ["S", "4c", 0.3747, 0.25, 0.533], ["S", "4c", 0.4668, 0.25, 0.285]], "relaxed_in": "r²SCAN", "starting_structure": "a measured one from the Crystallography Open Database"}, "ground_state": {"method": "r²SCAN", "program": "our DFT code", "energy_above_hull_meV_per_atom": 0, "magnetic_order": "none"}, "notes_on_the_results": {"notes": ["Aligned by the mean electrostatic potential, HSE06's valence-band top lies 0.33 eV below r²SCAN's, and its conduction-band bottom 0.28 eV above r²SCAN's, whose gap is 1.66 eV with the supercell's settings. Unless it is said below, a deep level stays put while those edges move, so its depth changes by that edge's shift.", "The level (+1/0) is shallow: no deeper state of its electron was found by a search that began in PBEsol, and a hydrogen-like model with a calculated band mass of 0.66 free-electron masses binds it by roughly 0.025 eV.", "At a charge of +1, it has 8 S at 2.85 to 3.10 Å, where Ca had 8 S at 2.91 to 3.22 Å.", "The 4f electrons of Tb are held in the core, so any band edge, level or trapping that they would bring is left out. At a charge of −1 the extra electrons spread widely from each of the search's usual starting structures that settled in PBEsol, whose conduction band lies too low. So four distorted starting structures were relaxed again at a k-point where that band lies 0.36 eV higher. None gave a settled structure with those electrons localised in the gap. A DX centre isn't ruled out.", "With the Fermi level less than 1.85 eV above the valence-band top its energy is below zero, so it would form until it had pushed the Fermi level back."]}, "run_times": {"this_property": ["Our DFT code, r²SCAN single point (28 atoms, 20 k-points): 19 s on 4 vCPUs (Intel Xeon 6975P-C).", "Our DFT code, HSE06 single point with band energies (28 atoms, 24 k-points, bands at 2 k-points): 3.5 min on 32 vCPUs (AMD EPYC).", "Our DFT code, r²SCAN single point with band energies (28 atoms, 48 k-points, bands at 4 k-points): 11 s on 16 vCPUs (AMD EPYC).", "Our DFT code, r²SCAN DFPT Γ-point phonons, permittivity and Born charges with their ground state (28 atoms, 24 k-points, further k-points of its own for the field's response): 3.0 min on 16 vCPUs (AMD EPYC).", "pydefect, finite-size charge corrections, 10 runs: 2 to 3 s each on 4 vCPUs (Intel Xeon), summing to 22 s.", "Its runs, timed or not, include those on the perfect crystal, and any on an element, but not those behind its hull of competing phases."]}}